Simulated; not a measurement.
{"formula": "Y6SnS4", "space_group": "Cmcm", "property": "band gap", "method": {"name": "HSE06, without phonons or spin–orbit coupling, but for the values that name the coupling", "program": "dft", "known_error": "In our tests HSE06 closed several narrow gaps, of up to 0.3 eV, and an optical one of 0.75 eV. A zero can also be false where the real crystal has a lower symmetry."}, "notes": ["The calculation keeps the crystal's symmetry, so it could miss a gap that needs orbitals or charges to order, or atoms to pair."], "values": {"band_gap_eV": 0.0, "band_gap_with_spin_orbit_eV": 0.0}, "structure": {"cell": {"a": 4.033, "b": 12.927, "c": 19.87}, "sites": [["Y", "4a", 0, 0, 0], ["Y", "4c", 0, 0.1604, 0.25], ["Y", "8f", 0, 0.2691, 0.5847], ["Y", "8f", 0, 0.4601, 0.1603], ["Sn", "4c", 0, 0.8371, 0.25], ["S", "8f", 0, 0.0953, 0.1218], ["S", "8f", 0, 0.363, 0.0395]], "relaxed_in": "r²SCAN", "starting_structure": "a calculated one from the Alexandria database"}, "ground_state": {"method": "r²SCAN", "program": "dft", "energy_above_hull_meV_per_atom": 11, "band_gap_eV": 0.0, "band_gap_with_spin_orbit_eV": 0.0, "magnetic_order": "none"}, "notes_on_the_results": {"notes": ["When HSE06 is made self-consistent with spin–orbit coupling, there is still no gap."]}, "run_times": {"this_property": ["HSE06 single point with band energies (22 atoms, 40 k-points, bands at 10 k-points): 62 s on 32 vCPUs (Intel Xeon).", "r²SCAN+SOC single point with band energies (22 atoms, 54 k-points, with a search for the band edges over many further k-points): 1.9 min on 16 vCPUs (AMD EPYC).", "HSE06+SOC single point with band energies (22 atoms, 40 k-points, bands at 5 k-points): 17 min on 8 vCPUs (AMD EPYC).", "Together these used 3.4 vCPU-hours."]}}